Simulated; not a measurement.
{"formula": "TbMnSi", "space_group": "P4/nmm", "property": "relaxed structure and formation energy", "method": {"name": "r²SCAN", "program": "our DFT code", "known_error": "On magnetic metals in our tests, it missed measured formation enthalpies by 0.08 eV per atom and volumes by 2% on average. Its competing phases and elements may have used one too. Put on one zero, their energies agreed within 0.13 meV per atom in nine of ten, but about one magnetic run in fifty ended in another state."}, "notes": ["A learned potential took the relaxation's first steps, and DFT finished it. No distortion of lower symmetry was looked for, except any that an order of spins or orbitals brings, so the crystal may be unstable against one.", "The hull is built from a list of measured and predicted phases of these elements, in the same method. Most of those were relaxed by a learned potential and then loosely by DFT, which in a few left the potential's cell as it was.", "The states at the Fermi level are averaged over about 0.1 eV.", "Tb is calculated as trivalent, with its 4f electrons held in the core, so their moment and levels are left out. Its PAW file is pslibrary's, regenerated with an added f projector that was set by agreement with VASP.", "r²SCAN can give a metal moments that are too large, or that the real one lacks, and can choose the wrong order.", "r²SCAN's large moments on Mn made several metals' volumes over 5% too large in our tests."], "structure": {"origin_choice": 2, "cell": {"a": 4.027, "c": 7.17}, "sites": [["Tb", "2c", 0.25, 0.25, 0.3464], ["Mn", "2a", 0.75, 0.25, 0], ["Si", "2c", 0.25, 0.25, 0.7804]], "relaxed_in": "r²SCAN", "before_relaxation": {"source": "a measured one from the Crystallography Open Database", "space_group": "P4/nmm", "origin_choice": 2, "cell": {"a": 4.007, "c": 7.132}, "sites": [["Tb", "2c", 0.25, 0.25, 0.334], ["Mn", "2a", 0.75, 0.25, 0], ["Si", "2c", 0.25, 0.25, 0.784]]}}, "values": {"formation_energy_eV_per_atom": -0.667, "energy_above_hull_meV_per_atom": 0, "band_gap_eV": 0.0, "states_at_fermi_level_per_eV_per_atom": 0.41, "unenhanced_sommerfeld_coefficient_mJ_per_K2_per_mol_of_atoms": 0.96, "density_g_per_cm3": 6.91, "volume_Å3_per_atom": 19.38, "magnetic_order_without_4f_moments": "antiferromagnetic", "kind_of_order_is_decided_in_this_method": true, "net_moment_without_4f_moments_μB_per_formula_unit": 0.0, "dimensions_of_bonding": 3, "is_polar": false, "nearest_neighbours_Å": {"Mn–Si": 2.56, "Tb–Si": 2.99}, "neighbours": {"Tb": "5 Si (4 at 2.99 and 1 at 3.11 Å), 4 Mn at 3.20 Å and 4 Tb at 3.60 Å", "Mn": "4 Si at 2.56 Å, 4 Mn at 2.85 Å and 4 Tb at 3.20 Å", "Si": "4 Mn at 2.56 Å and 5 Tb (4 at 2.99 and 1 at 3.11 Å)"}, "lowest_mixture_of_other_formulas": [{"formula": "Tb3Mn2Si3", "space_group": "Cmcm", "share_of_atoms": 0.889, "formation_energy_eV_per_atom": -0.735, "structure_is_by_analogy": true}, {"formula": "Mn", "share_of_atoms": 0.111}], "energy_above_that_mixture_meV_per_atom": -14}, "measured": ["Measured at an unlisted temperature: a = 4.007 Å and c = 7.132 Å (Welter et al., Journal of Alloys and Compounds 210, 273, 1994; COD 1540847). The relaxed volume is 1.5% larger. In the measured cell, the relaxed fractional coordinates put every atom within 0.09 Å of its measured place.", "Measured: volume 19.09 Å³/atom (diffraction)."], "notes_on_the_results": {"notes": ["The formation energy is relative to hcp Tb (with weak ferromagnetic 5d moments in r²SCAN; another order or stacking of that metal may lie slightly lower), antiferromagnetic δ-Mn (lower in r²SCAN than its usual form) and diamond Si.", "Another structure of this formula, a measured one (COD 1521204) in space group Pnma, lies 12 meV per atom above the crystal.", "Formation energies here have false steps from one lanthanide to the next. The energy above the hull mostly cancels these steps. These calculations overstate the lanthanides' contraction. In our r²SCAN tests against measured cells, insulators' volumes were typically 2% too large with Pr or Nd and 1 to 2% too small with Dy to Tm, against 0.5% too large with Y, La or Lu."]}, "run_times": {"relaxation_and_ground_state": ["The learned potential PET-OMat, first guess at the structure, which DFT may not use (6 atoms): 9 s on 4 vCPUs (AMD EPYC).", "Our DFT code, r²SCAN single point, 25 runs: from 7 s (6 atoms, 96 k-points, spin-polarised) to 22 s (12 atoms, 196 k-points, spin-polarised, light settings) on 4 vCPUs (AMD EPYC), summing to 5.2 min.", "Our DFT code, r²SCAN single point, 13 runs (spin-polarised): from 7 s (12 atoms, 192 k-points, light settings) to 32 s (24 atoms, 96 k-points, light settings) on 16 vCPUs (AMD EPYC), summing to 3.5 min.", "Our DFT code, r²SCAN relaxation, 6 runs (spin-polarised): from 8 s (6 atoms, 384 k-points, 6 steps) to 79 s (24 atoms, 98 k-points, 7 steps) on 16 vCPUs, summing to 2.5 min.", "Our DFT code, r²SCAN single point with band energies (6 atoms, 784 k-points, bands at 175 k-points, spin-polarised): 15 s on 16 vCPUs (AMD EPYC).", "Together these used 2.0 vCPU-hours."]}}